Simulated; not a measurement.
{"material": "amorphous SiO₂/largely crystalline HfO₂ with an oxide layer of 75% Mg and 25% Ba", "family": "dipole layers between amorphous silica and largely crystalline hafnia", "design": {"dopant": "Mg", "codopant": "Ba", "share": 25}, "added_cations_1e14_per_cm2": {"Ba": 1.81, "Mg": 5.44}, "method": "Learned potentials made this structure. NEP89 quenched the two films, and PET-MAD relaxed them, and then, with every mass set to 25 u, melted the middle of the stack at 5000 K, held it at 3200 K for 4.5 ps, cooled it to 1400 K in 9 ps and then to 100 K, and relaxed it. r²SCAN at 500 eV (PAW, Γ point, dipole correction) then relaxed it for up to 12 steps, towards 0.12 eV/Å. Atoms tagged 0 stayed where the potentials put them, and those tagged 2 moved as one body. The undoped stacks' and crystalline oxides' values were calculated beforehand in the DFT code, with the same PAW files. A threshold shift is the vacuum step of a blank, which is the same stack with a layer of HfO₂, less this stack's.", "check_against_measurements": "This method missed its check: for six elements, differences between mean shifts were 0.32 V off, where 0.25 was allowed and predicting no change gives 0.44. That supports a large change's direction, and not its size. The other quantities are unchecked. No measured shift was compared for Ba.", "limits": "There is no silicon channel, gate metal or fixed charge, and the layer was put at the interface by hand. The potentials have no explicit long-range electrostatics. PET-MAD's energies favour large dipoles more than r²SCAN's do, so it probably exaggerates differences between layers. The slab's free faces can set its gap. The melt's height is fixed by an assumed volume for each oxide, which the added thickness mostly repeats.", "note": "This is one small glass. Its step scatters from glass to glass by 0.6 to 1.2 V, depending on the layer, so only the mean of many is a prediction. A state's shares are as the DFT code divides it among the atoms, and another division would give other shares.", "zero_of_the_shifts": "The blank only adds HfO₂ to HfO₂, which should shift nothing, yet its vacuum step lies 0.26 ± 0.05 V from that of the stack with no layer, for an unknown cause. So the zero of these shifts is unsure by about that much, and those from the blank were mostly more negative than the measured ones.", "threshold_shift_of_all_cells_V": {"mean": -0.705, "standard_error": 0.079, "cells": 128, "mean_from_the_stack_with_no_layer": -0.441}, "r2SCAN": {"vacuum_step_hafnia_less_silica_eV": -0.715, "slab_gap_eV": 4.418, "highest_filled_state_shares": {"Si": 0.0, "O": 0.94, "Hf": 0.05, "Mg": 0.01, "Ba": 0.0}, "lowest_empty_state_shares": {"Si": 0.01, "O": 0.43, "Hf": 0.53, "Mg": 0.01, "Ba": 0.01}, "threshold_shift_V": -0.758, "largest_force_left_eV_per_angstrom": 1.058, "dopants": {"Ba": {"effective_coordination_number": 6.03, "oxygen_bond_angstrom": 2.746, "share_of_its_oxygens_on_Si": 0.58, "share_of_its_oxygens_on_Hf": 0.67}, "Mg": {"effective_coordination_number": 4.54, "oxygen_bond_angstrom": 2.039, "share_of_its_oxygens_on_Si": 0.5, "share_of_its_oxygens_on_Hf": 0.68}}, "Si_O_Si_bridges": 41, "oxygens_on_one_Si": 14, "O_O_bonds": 0}, "structure_from_the_learned_potentials": {"cell_angstrom": [10.5, 10.5, 28.0], "elements": "Si Si O O O O O Si O O Si O O O Si O O O Si O O Si Si O O O O Si O O O O Si O Si O Si O Si O O O O O Si O Si Si Si O O Si Si O O O O O O Si O O O O O Si O Si Si O Si O O O O Hf O Hf Hf Hf O O O O O O Hf Hf Hf O O O Hf Hf Hf O O O O O Hf O O O O Hf Hf O O Hf O Hf O O O Hf Hf O O O Hf Hf O O Hf O Hf Hf O Hf O Hf O O O O O O O O O O O O Mg Mg O O O Ba Mg O O O Mg O O Mg Ba Mg", "tags": "0001110101000000110010010001101100011110110111111000000001011011000101102221221221121121121221121121222211112222121212121211112221221111111122221111111111111111", "positions_angstrom": [[7.484, 8.54, 6.053], [7.099, 0.85, 6.042], [1.597, 6.34, 5.711], [6.683, 9.068, 12.054], [4.258, 5.911, 11.487], [8.288, 8.142, 10.052], [4.735, 9.194, 8.72], [9.952, 2.041, 15.107], [6.748, 2.186, 5.176], [10.072, 1.288, 16.516], [2.865, 2.581, 6.178], [6.34, 3.605, 7.286], [8.898, 7.745, 6.1], [1.711, 3.65, 5.742], [1.023, 4.974, 6.353], [5.766, 0.5, 6.942], [3.0, 7.362, 13.188], [8.054, 5.821, 15.309], [5.43, 6.338, 5.817], [4.28, 2.982, 5.538], [5.271, 3.523, 11.594], [6.027, 9.98, 8.192], [9.657, 0.68, 7.872], [5.986, 1.697, 13.518], [5.428, 6.012, 7.432], [2.886, 7.628, 7.668], [1.308, 4.886, 7.955], [2.735, 6.04, 12.179], [0.289, 8.449, 10.427], [9.919, 5.189, 6.161], [6.785, 10.389, 9.59], [9.685, 4.99, 13.45], [6.574, 5.019, 8.069], [10.076, 2.051, 8.666], [5.82, 3.424, 5.745], [1.682, 3.078, 9.886], [7.573, 9.5, 10.772], [1.389, 6.12, 11.353], [2.699, 8.944, 13.69], [6.456, 7.503, 5.387], [4.104, 9.707, 13.914], [10.215, 2.721, 11.373], [7.07, 8.876, 7.601], [1.647, 9.534, 12.516], [4.872, 4.709, 10.538], [6.243, 4.954, 9.666], [8.452, 4.54, 14.362], [5.757, 3.268, 13.135], [1.393, 9.501, 10.902], [3.097, 2.569, 7.778], [2.08, 8.963, 5.582], [1.762, 10.338, 6.412], [2.645, 7.499, 6.063], [8.332, 1.097, 7.062], [2.472, 10.2, 7.856], [7.482, 9.965, 5.242], [10.321, 6.966, 8.112], [2.719, 9.015, 10.144], [4.007, 6.961, 5.374], [9.713, 8.248, 9.235], [3.998, 4.193, 17.105], [2.395, 1.121, 5.658], [9.562, 9.791, 8.687], [3.715, 4.486, 9.42], [0.201, 0.15, 6.742], [9.241, 6.435, 6.99], [7.943, 5.784, 7.682], [0.428, 2.102, 10.076], [3.154, 8.936, 8.59], [0.886, 0.574, 10.624], [2.44, 3.831, 8.683], [5.884, 4.93, 5.089], [5.457, 4.142, 20.894], [5.46, 7.643, 20.888], [7.985, 0.649, 21.088], [10.41, 7.507, 18.696], [7.982, 7.647, 21.085], [4.201, 0.642, 22.472], [5.871, 0.724, 18.612], [9.45, 4.145, 22.483], [2.731, 7.639, 21.079], [4.109, 5.842, 19.02], [4.686, 3.926, 14.192], [0.21, 0.655, 20.89], [1.335, 2.328, 19.256], [1.355, 5.877, 19.216], [4.202, 4.14, 22.477], [2.555, 3.79, 14.768], [2.764, 9.161, 17.176], [5.491, 2.394, 22.851], [9.378, 5.633, 18.417], [0.206, 4.143, 20.9], [9.451, 7.646, 22.472], [7.686, 6.157, 17.372], [0.144, 4.093, 18.838], [3.051, 2.388, 22.906], [9.26, 1.084, 13.993], [0.829, 2.723, 14.539], [0.242, 9.397, 22.834], [6.096, 1.835, 16.498], [1.619, 9.393, 21.367], [0.208, 7.641, 20.89], [2.735, 0.646, 21.081], [3.052, 9.39, 22.892], [9.028, 7.854, 17.2], [10.405, 0.863, 18.496], [5.36, 4.171, 18.803], [3.406, 2.048, 15.637], [8.301, 5.901, 22.905], [9.454, 0.647, 22.475], [5.461, 0.653, 20.892], [1.615, 2.393, 21.38], [0.033, 9.446, 18.989], [5.49, 9.394, 22.839], [1.473, 3.906, 17.302], [6.867, 5.895, 21.377], [2.744, 2.27, 17.599], [7.982, 4.146, 21.097], [9.341, 2.663, 18.631], [3.052, 5.896, 22.903], [5.084, 7.701, 18.753], [6.869, 9.397, 21.375], [3.454, 8.904, 18.998], [8.84, 3.286, 15.399], [5.154, 0.568, 15.225], [6.691, 2.515, 19.26], [4.199, 7.64, 22.467], [1.614, 5.89, 21.379], [8.303, 9.396, 22.903], [2.699, 5.851, 17.496], [0.241, 5.897, 22.851], [6.867, 2.397, 21.382], [3.88, 7.41, 16.926], [4.562, 10.289, 17.011], [6.317, 9.337, 19.26], [7.136, 4.11, 13.469], [6.653, 5.944, 19.213], [6.423, 7.659, 17.128], [7.806, 0.459, 17.905], [1.814, 0.459, 17.608], [8.303, 2.395, 22.911], [5.49, 5.894, 22.844], [0.243, 2.392, 22.854], [2.731, 4.142, 21.094], [7.486, 0.185, 13.288], [5.433, 3.572, 15.953], [1.331, 7.561, 17.322], [8.603, 0.022, 11.526], [2.192, 5.56, 15.49], [0.141, 7.081, 14.97], [7.852, 2.434, 17.368], [6.718, 4.326, 17.211], [2.408, 4.572, 12.926], [6.768, 9.871, 15.026], [10.046, 0.983, 12.28], [4.271, 2.245, 18.8], [1.94, 8.982, 15.101], [0.461, 4.486, 12.064], [5.835, 7.576, 13.858], [7.611, 9.289, 16.892]]}, "structure_after_r2SCAN": {"cell_angstrom": [10.5, 10.5, 28.0], "elements": "Si Si O O O O O Si O O Si O O O Si O O O Si O O Si Si O O O O Si O O O O Si O Si O Si O Si O O O O O Si O Si Si Si O O Si Si O O O O O O Si O O O O O Si O Si Si O Si O O O O Hf O Hf Hf Hf O O O O O O Hf Hf Hf O O O Hf Hf Hf O O O O O Hf O O O O Hf Hf O O Hf O Hf O O O Hf Hf O O O Hf Hf O O Hf O Hf Hf O Hf O Hf O O O O O O O O O O O O Mg Mg O O O Ba Mg O O O Mg O O Mg Ba Mg", "tags": "0001110101000000110010010001101100011110110111111000000001011011000101102221221221121121121221121121222211112222121212121211112221221111111122221111111111111111", "positions_angstrom": [[7.484, 8.54, 6.053], [7.099, 0.85, 6.042], [1.597, 6.34, 5.711], [6.649, 8.965, 11.954], [4.254, 5.78, 11.407], [8.259, 8.079, 9.951], [4.735, 9.194, 8.72], [9.76, 2.062, 14.883], [6.748, 2.186, 5.176], [9.723, 1.763, 16.482], [2.865, 2.581, 6.178], [6.34, 3.605, 7.286], [8.898, 7.745, 6.1], [1.711, 3.65, 5.742], [1.023, 4.974, 6.353], [5.766, 0.5, 6.942], [2.752, 7.182, 12.929], [7.707, 5.693, 14.789], [5.43, 6.338, 5.817], [4.28, 2.982, 5.538], [5.047, 3.247, 11.322], [6.027, 9.98, 8.192], [9.657, 0.68, 7.872], [5.867, 1.573, 13.413], [5.428, 6.012, 7.432], [2.886, 7.628, 7.668], [1.308, 4.886, 7.955], [2.645, 5.878, 11.9], [0.258, 8.378, 10.382], [9.919, 5.189, 6.161], [6.803, 10.386, 9.568], [9.478, 5.071, 12.937], [6.574, 5.019, 8.069], [10.076, 2.051, 8.666], [5.82, 3.424, 5.745], [1.664, 3.061, 9.879], [7.568, 9.427, 10.716], [1.419, 5.942, 10.908], [2.49, 8.716, 13.512], [6.456, 7.503, 5.387], [3.916, 9.44, 13.593], [10.176, 2.592, 11.346], [7.07, 8.876, 7.601], [1.454, 9.466, 12.438], [4.836, 4.592, 10.421], [6.254, 4.907, 9.655], [8.242, 4.502, 13.782], [5.62, 3.095, 12.85], [1.345, 9.449, 10.818], [3.097, 2.569, 7.778], [2.08, 8.963, 5.582], [1.762, 10.338, 6.412], [2.645, 7.499, 6.063], [8.332, 1.097, 7.062], [2.472, 10.2, 7.856], [7.482, 9.965, 5.242], [10.321, 6.966, 8.112], [2.705, 8.954, 10.135], [4.007, 6.961, 5.374], [9.695, 8.222, 9.185], [3.7, 3.973, 16.533], [2.395, 1.121, 5.658], [9.564, 9.78, 8.668], [3.71, 4.524, 9.269], [0.201, 0.15, 6.742], [9.241, 6.435, 6.99], [7.943, 5.784, 7.682], [0.438, 2.041, 10.059], [3.154, 8.936, 8.59], [0.913, 0.515, 10.512], [2.408, 3.822, 8.668], [5.884, 4.93, 5.089], [4.996, 3.768, 20.416], [4.998, 7.268, 20.409], [7.524, 0.275, 20.61], [10.047, 7.112, 18.316], [7.521, 7.273, 20.607], [3.74, 0.268, 21.993], [5.168, 0.369, 18.244], [8.989, 3.771, 22.005], [2.27, 7.265, 20.6], [3.704, 5.474, 18.606], [4.598, 3.822, 13.893], [-0.251, 0.281, 20.411], [1.005, 1.988, 18.791], [0.904, 5.468, 18.78], [3.741, 3.766, 21.998], [2.442, 3.655, 14.459], [2.151, 8.855, 17.067], [5.03, 2.02, 22.373], [9.032, 5.187, 17.829], [-0.255, 3.768, 20.422], [8.99, 7.271, 21.994], [7.32, 5.731, 16.884], [-0.273, 3.634, 18.338], [2.59, 2.014, 22.427], [9.168, 0.828, 13.98], [0.711, 2.518, 14.252], [-0.219, 9.023, 22.356], [5.9, 1.286, 16.352], [1.158, 9.019, 20.888], [-0.253, 7.267, 20.411], [2.274, 0.271, 20.602], [2.591, 9.016, 22.414], [8.62, 7.537, 16.991], [9.867, 0.449, 18.258], [4.957, 3.852, 18.331], [3.337, 1.8, 15.197], [7.84, 5.526, 22.426], [8.993, 0.272, 21.996], [5.0, 0.278, 20.414], [1.154, 2.018, 20.901], [0.327, 8.996, 18.607], [5.029, 9.019, 22.36], [1.2, 3.621, 16.839], [6.406, 5.521, 20.898], [2.249, 1.888, 17.07], [7.521, 3.772, 20.619], [8.891, 2.231, 18.783], [2.591, 5.521, 22.424], [4.708, 7.342, 18.264], [6.408, 9.023, 20.897], [3.295, 8.77, 18.693], [8.678, 3.309, 14.791], [4.859, 0.182, 14.921], [6.2, 2.064, 18.81], [3.738, 7.266, 21.988], [1.153, 5.516, 20.901], [7.842, 9.022, 22.425], [2.3, 5.517, 17.087], [-0.22, 5.523, 22.372], [6.406, 2.022, 20.903], [3.417, 7.172, 16.664], [4.015, 10.041, 16.616], [6.031, 9.028, 18.623], [7.005, 3.977, 12.855], [6.251, 5.563, 18.72], [6.024, 7.209, 16.611], [8.039, -0.031, 17.688], [1.284, 0.184, 16.906], [7.842, 2.021, 22.432], [5.029, 5.52, 22.365], [-0.218, 2.018, 22.375], [2.27, 3.767, 20.616], [7.416, -0.002, 13.244], [5.129, 2.987, 15.595], [0.902, 7.141, 16.894], [8.64, -0.121, 11.48], [1.86, 5.387, 15.066], [-0.201, 6.989, 14.568], [7.578, 1.997, 17.292], [6.433, 3.859, 16.794], [2.277, 4.423, 12.617], [6.52, 9.555, 14.834], [10.055, 0.861, 12.288], [3.771, 1.941, 18.306], [1.741, 8.724, 14.91], [0.371, 4.443, 11.732], [5.638, 7.272, 13.637], [7.197, 8.89, 16.731]]}, "run_times": ["melt and quench of 2 cells with the learned potential PET-MAD, 64 runs (160 atoms): 1,922 to 4,741 s each on 4 vCPUs (AMD EPYC, Intel Xeon).", "r²SCAN relaxation, 128 runs (160 atoms): 96 to 1,049 s each on 16 vCPUs (AMD EPYC, Intel Xeon).", "HSE06 single point, 4 runs (160 atoms): 416 to 700 s each on 16 vCPUs (AMD EPYC, Intel Xeon)."]}